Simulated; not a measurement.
{"formula": "Ca2CuAlO5", "space_group": "Ima2", "property": "Bader charges", "method": {"name": "r²SCAN, with Bader's analysis of the density", "program": "our DFT code", "known_error": "In our tests on over 100 crystals, our DFT code's and VASP's mean charges of an element differed by 0.01 e in the median, and by about 0.3 e at most, in perchlorates, where our DFT code's match a calculation with all the electrons."}, "notes": ["Sites are numbered by element in the order of the structure's list, and are given only where an element's atoms differ by 0.05 e or more.", "A Bader charge is not an oxidation state: in a salt it's usually smaller, and in an alloy it also counts how the atoms share the space.", "Our own script averages the atoms' charges, and gives any maximum of the density on a bond between two like atoms of a non-metal or metalloid to those atoms.", "Electrons between the atoms, as in an electride, count as an atom's unless the density has a maximum there.", "The remaining notes are on the crystal's structure and ground state.", "Without a U, r²SCAN can turn an insulating oxide or halide with moments into a metal.", "r²SCAN can give a metal moments that are too large, or that the real one lacks, and can choose the wrong order."], "structure": {"cell": {"a": 14.141, "b": 5.62, "c": 5.269}, "sites": [["Ca", "8c", 0.1068, 0.034, 0], ["Cu", "4a", 0, 0, 0.4895], ["Al", "4b", 0.25, 0.5813, 0.0393], ["O", "4b", 0.25, 0.6431, 0.3729], ["O", "8c", 0.0156, 0.7456, 0.2426], ["O", "8c", 0.1451, 0.0692, 0.4675]], "relaxed_in": "r²SCAN", "starting_structure": "a calculated one from the Alexandria database"}, "values": {"mean_charges_e": {"Ca": 1.59, "Cu": 1.4, "Al": 2.55, "O": -1.43}, "charges_of_unlike_sites_e": {"O1": -1.69, "O2": -1.23, "O3": -1.49}, "mean_basin_volumes_Å3": {"Ca": 11.3, "Cu": 7.5, "Al": 3.6, "O": 14.2}}, "ground_state": {"method": "r²SCAN", "program": "our DFT code", "energy_above_hull_meV_per_atom": 45, "magnetic_order": "antiferromagnetic"}, "run_times": {"this_property": ["Our DFT code, r²SCAN single point with Bader charges (18 atoms, 200 k-points, spin-polarised): 71 s on 16 vCPUs (AMD EPYC)."]}}